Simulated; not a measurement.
{"formula": "InNb6Te3Se5", "space_group": "P-6", "property": "relaxed structure and formation energy", "method": {"name": "r²SCAN", "program": "dft", "known_error": "On compounds other than oxides and halides in our tests, it missed measured formation enthalpies by 0.06 eV per atom and volumes by 1.6% on average. Its competing phases and elements may have used any of our builds. Put on one zero, their energies agreed within 0.13 meV per atom in nine of ten, but about one magnetic run in fifty ended in another state."}, "notes": ["A learned potential took the relaxation's first steps, and DFT finished it. No distortion of lower symmetry was looked for, except any that an order of spins or orbitals brings, so the crystal may be unstable against one.", "The values with spin–orbit coupling rest on a further run, with no atom moved. All the others leave it out.", "The hull is built from a list of measured and predicted phases of these elements, in the same method. Most of those were relaxed by a learned potential and then loosely by DFT, which in a few left the potential's cell as it was.", "In our tests the cohesive energies of 22 transition metals missed by 0.4 eV per atom on average, and a compound carries its elements' errors in proportion.", "The states at the Fermi level are averaged over about 0.1 eV.", "A label such as Nb1 counts that element's sites, in the structure's order.", "Our list of phases has no other structure of this formula, so none was compared."], "structure": {"cell": {"a": 10.337, "c": 3.551}, "sites": [["In", "1a", 0, 0, 0], ["Nb", "3j", 0.4856, 0.1115, 0], ["Nb", "3k", 0.1022, 0.6053, 0.5], ["Te", "3k", 0.0573, 0.3149, 0.5], ["Se", "1c", "1/3", "2/3", 0], ["Se", "1f", "2/3", "1/3", 0.5], ["Se", "3j", 0.3539, 0.296, 0]], "relaxed_in": "r²SCAN", "before_relaxation": {"source": "a calculated one, made by putting other elements into a structure from the Materials Project or the Crystallography Open Database and relaxing it with the learned potential PET-OMat", "space_group": "P-6", "cell": {"a": 10.363, "c": 3.553}, "sites": [["In", "1a", 0, 0, 0], ["Nb", "3j", 0.4879, 0.1157, 0], ["Nb", "3k", 0.1052, 0.6089, 0.5], ["Te", "3k", 0.0577, 0.3166, 0.5], ["Se", "1c", "1/3", "2/3", 0], ["Se", "1f", "2/3", "1/3", 0.5], ["Se", "3j", 0.3529, 0.2949, 0]]}}, "values": {"formation_energy_eV_per_atom": -0.782, "energy_above_hull_meV_per_atom": 21, "cohesive_energy_eV_per_atom": 4.81, "band_gap_eV": 0.0, "states_at_fermi_level_per_eV_per_atom": 0.28, "unenhanced_sommerfeld_coefficient_mJ_per_K2_per_mol_of_atoms": 0.66, "density_g_per_cm3": 7.33, "volume_Å3_per_atom": 21.9, "magnetic_order": "none", "formation_energy_with_spin_orbit_eV_per_atom": -0.777, "band_gap_with_spin_orbit_eV": 0.0, "states_at_fermi_level_with_spin_orbit_per_eV_per_atom": 0.29, "dimensions_of_bonding": 3, "is_polar": false, "nearest_neighbours_Å": {"Nb–Se": 2.58, "Nb–Te": 2.76, "In–Se": 3.4}, "neighbours": {"In": "3 Se at 3.40 Å, 6 Te at 3.49 Å and 2 In at 3.55 Å", "Nb1": "4 Se (1 at 2.58, 2 at 2.76 and 1 at 2.84 Å), 2 Te at 2.76 Å and 4 Nb (2 at 2.91 and 2 at 3.55 Å) [NbSe₄Te₂ octahedron, uneven bonds, angles 78 to 115°]", "Nb2": "4 Se (2 at 2.60 and 2 at 2.78 Å), 2 Te at 2.80 and 3.02 Å and 4 Nb (2 at 2.91 and 2 at 3.55 Å) [NbSe₄Te₂ octahedron, angles 79 to 113°]", "Te": "4 Nb (2 at 2.76, 1 at 2.80 and 1 at 3.02 Å) and 2 In at 3.49 Å", "Se1 and Se2": "6 Nb at 2.76 to 2.78 Å", "Se3": "4 Nb (1 at 2.58, 2 at 2.60 and 1 at 2.84 Å) and 1 In at 3.40 Å"}, "lowest_mixture_of_other_formulas": [{"formula": "Nb3Se4", "space_group": "P6_3/m", "share_of_atoms": 0.583, "formation_energy_eV_per_atom": -1.028, "structure_is_from": "the Materials Project"}, {"formula": "Nb3Te4", "space_group": "P6_3/m", "share_of_atoms": 0.309, "formation_energy_eV_per_atom": -0.559, "structure_is_from": "the Materials Project"}, {"formula": "Nb2In5", "space_group": "P4/mbm", "share_of_atoms": 0.061, "formation_energy_eV_per_atom": -0.135, "structure_is_by_analogy": true}, {"formula": "InTe", "space_group": "P6_3/mmc", "share_of_atoms": 0.046, "formation_energy_eV_per_atom": -0.48, "structure_is_by_analogy": true}], "energy_above_that_mixture_meV_per_atom": 21}, "notes_on_the_results": {"notes": ["Through its 6 Te and 3 Se, In shares faces with 2 In and 3 Nb, edges with 6 Nb, and corners with 15 Nb. Through its 2 Te and 4 Se, Nb1 shares faces with 1 In and 2 Nb, edges with 4 Nb, and corners with 3 In and 8 Nb (Nb–Se/Te–Nb 121 to 135°). Through its 2 Te and 4 Se, Nb2 shares faces with 2 Nb, edges with 2 In and 4 Nb, and corners with 2 In and 8 Nb (Nb–Se/Te–Nb 121 to 135°).", "The formation energy is relative to tetragonal In, bcc Nb, trigonal Te and trigonal Se.", "No lower state came from starting with parallel spins. The first, coarse run had moments, which died in the relaxation."]}, "run_times": {"relaxation_and_ground_state": ["The learned potential PET-MAD, first guess at the structure, which DFT may not use (15 atoms): 14 s on 4 vCPUs (AMD EPYC).", "r²SCAN single point, 2 runs (15 atoms): 22 s (160 k-points, light settings) and 34 s (63 k-points, spin-polarised) on 4 vCPUs (AMD EPYC).", "r²SCAN single point, 2 runs (15 atoms, 160 k-points, spin-polarised, light settings): 8 to 14 s each on 16 vCPUs (AMD EPYC).", "r²SCAN relaxation, 3 runs (15 atoms): from 24 s (350 k-points, 6 steps) to 46 s (176 k-points, spin-polarised, 7 steps) on 16 vCPUs (AMD EPYC), summing to 1.9 min.", "r²SCAN single point with band energies (15 atoms, 176 k-points, bands at 122 k-points): 18 s on 16 vCPUs (AMD EPYC).", "r²SCAN single point with density of states (15 atoms, 72 k-points, 576-point k-mesh for the density of states): 16 s on 16 vCPUs (AMD EPYC).", "r²SCAN+SOC single point with density of states (15 atoms, 72 k-points, 576-point k-mesh for the density of states): 56 s on 16 vCPUs (AMD EPYC).", "Together these used 64 vCPU-minutes."]}}